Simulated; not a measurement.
{"formula": "RuS2", "space_group": "Pa-3", "property": "the cohesive energy", "method": {"name": "diffusion Monte Carlo on cohesion, starting from the crystal as relaxed in r²SCAN", "program": "QMCPACK 4.4.0; Quantum ESPRESSO 7.5", "as_run": ["QMCPACK calculated the energy by diffusion Monte Carlo, with the nodes of LDA's orbitals, for the structure that r²SCAN relaxed, and moved no atom."], "by_quantity": ["cohesive energy: diffusion Monte Carlo"], "in_general": "Fixed-node diffusion Monte Carlo on LDA's orbitals with ccECP pseudopotentials, extrapolated from two supercells and two time steps, without vibrations or spin–orbit coupling. In our tests this set-up missed twelve simple crystals' measurements without zero-point energy (Goldzak et al., 2022) by 0.05 eV per atom on average and 0.12 at most. r²SCAN's average was 0.06. This set-up missed some compounds of Ti or later groups' metals by up to 0.8. Quantum ESPRESSO gives the crystal's orbitals and size corrections, and QMCPACK its energy. The free atoms are QMCPACK's on PySCF's orbitals, or PySCF's alone for H, Li, Be, Na and Mg. Our own scripts extrapolate the energies.", "caveats": ["Spin–orbit coupling, which is left out, lowers the free atoms by about 0.08 eV per atom, by measured or calculated levels, so the cohesive energy of RuS₂ is too high by up to about that much, here and in a functional alike.", "The error is that of the walks' statistics and of the extrapolation from two supercells to an endless crystal, with an allowance for the fixed nodes and the pseudopotentials. That allowance, 0.06 eV per atom, mostly cancels between two forms of one formula. But a run scatters by about 0.02, or about its statistical error where that is larger, and such scatter doesn't cancel."]}, "notes": ["QMCPACK calculated the energy by diffusion Monte Carlo, with the nodes of LDA's orbitals, for the structure that r²SCAN relaxed, and moved no atom.", "The error is that of the walks' statistics and of the extrapolation from two supercells to an endless crystal, with an allowance for the fixed nodes and the pseudopotentials. That allowance, 0.06 eV per atom, mostly cancels between two forms of one formula. But a run scatters by about 0.02, or about its statistical error where that is larger, and such scatter doesn't cancel. The statistical error is a chosen aim, which longer walks would lower."], "caution": "Some of these results are doubtful; see the notes after them.", "structure": {"cell": {"a": 5.632}, "sites": [["Ru", "4a", 0, 0, 0], ["S", "8c", 0.3878, 0.3878, 0.3878]], "relaxed_in": "r²SCAN", "starting_structure": "a measured one from the Crystallography Open Database"}, "values": {"cohesive_energy_by_diffusion_Monte_Carlo_in_eV_per_atom": 4.57, "correction_by_diffusion_Monte_Carlo_to_the_cohesive_energy_in_eV_per_atom": null}, "notes_on_the_results": {"notes": ["Cohesive energy by diffusion Monte Carlo: 4.57 ± 0.11 eV per atom, from free atoms with the same pseudopotentials, without zero-point motion.", "r²SCAN itself gives 4.77 eV per atom. The difference, −0.20, doesn't count as a correction, since this set-up may have a larger error for such a compound.", "The walks were in supercells of 12 and 36 atoms at a time step of 0.025 Ha⁻¹, and in the smaller at 0.05 too. Their cohesive energies were first corrected in LDA, by +0.009 and +0.048 eV per atom for their k-points, and by −0.724 and −0.241 for their size, after Kwee, Zhang and Krakauer (2008). The extrapolation to an endless crystal then changes the larger's by −0.064, and that to no time step by +0.029. The walks' statistics alone give an error of 0.049. In our tests, compounds of Nb, Mo, Rh, Pd, W and Pt were bound too weakly, by up to 1.5 eV for each such atom, and some compounds of Ru may be too, so the cohesive energy of RuS₂ may be up to 0.50 eV per atom too low, beyond its error. Spin–orbit coupling, which is left out, lowers the free atoms by about 0.08 eV per atom, by measured or calculated levels, so the cohesive energy of RuS₂ is too high by up to about that much, here and in a functional alike."], "on_the_method": {"caveats": ["In our tests, compounds of Nb, Mo, Rh, Pd, W and Pt were bound too weakly, by up to 1.5 eV for each such atom, and some compounds of Ru may be too, so the cohesive energy of RuS₂ may be up to 0.50 eV per atom too low, beyond its error."], "uncertainty_of_the_calculation": {"cohesive energy": "0.11 eV per atom"}}}, "run_times": {"this_calculation": ["Quantum ESPRESSO, LDA ground states without and with the KZK finite-size correction (12 atoms, 4×4×4 k-mesh, 370 Ry cutoff): 7.1 min on 16 vCPUs (Intel Xeon)."]}}